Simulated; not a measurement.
{"conductor": "Ti (hcp)", "space_group": "P6_3/mmc (194)", "shape": "a free-standing wire along [0001]", "atoms_in_the_bare_cut's_repeat": "Ti7", "nominal_diameter_nm_at_r²SCAN's_lattice": 0.58, "series": ["The wires of Ti (hcp) along [0001]"], "about": "The ballistic conductance counts the channels that are open along the current, with the atoms at rest. It's the most that this perfect periodic structure could pass, with ideal contacts, and isn't a resistivity: a real line conducts far less once it's longer than a mean free path, and roughness can scatter its surface's states most.", "method": "Plane-wave PAW DFT in VASP, in r²SCAN, PBEsol and RPBE, at 450 eV, with the datasets Ti_pv, about 11 Å of vacuum and no dipole correction. The structure is r²SCAN's, and in PBEsol and RPBE it's scaled evenly to that method's own bulk volume, without being relaxed again. The self-consistent run, which gives the work function, has a Gaussian smearing of 0.06 eV, and k-points that span 60 Å or more. In its fixed potential we took the bands and their slopes at 56 k-points in r²SCAN, on a mesh that is 4 times as fine near the Fermi level. Our own script then continued each level linearly across its cell of that mesh, found the chemical potential at 300 K, and averaged the number of open channels over the electrons' energies. The bulk's values are calculated likewise, along the same direction. The nominal diameter and cross-section are those of a cylinder that holds the conductor's atoms at the bulk's mean volume for an atom. The excess energy is at 0 K, over as much of the bulk crystal as its atoms make. 1 fΩ m² is 10⁻¹⁵ Ω m², and one quantum is 77.5 µS.", "structure_found_by": "Of the round cuts of about this diameter through the crystal, we took the one that breaks the fewest bonds for its girth, by a count of bonds and not by DFT. It keeps r²SCAN's bulk lattice along its axis, in the shortest repeat. PBEsol relaxed all its atoms, both as cut and from a shaken start with no symmetry. The shaken one ended 0.357 eV lower, and r²SCAN then relaxed that. Longer repeats and other packings weren't searched, so it needn't be the lowest form, and a real wire might reconstruct or break up. r²SCAN's relaxation has 0.1 eV of smearing, and k-points that span 80 Å or more. With those it also tried a start with parallel moments and one with mixed signs. The cell is 0.227 eV lower with moments, so it was relaxed again with them, and the other methods start from those. Each method's final run also started from larger moments, whose state is taken, with no further relaxation, if it's over 3 meV lower. r²SCAN was also searched again with its final run's settings, from parallel and mixed moments, and the lowest settled state is taken if it's over 3 meV lower, in that method alone and with no further relaxation. Another magnetic order may be lower still.", "tests": "Our sums gave free electrons' exact conductance within 1% in one, two and three dimensions, but they can miscount at a node or a small gap, usually upwards, unless the mesh there is very fine. Several metals' bulk conductances are within about 1% of those that a second code, our DFT code, gave by another method, and CoSi's and CuAl2's within 3%. A finer mesh moved most tested bulks' by at most about 1%. In six wires, of Cu, Ru, Mo, NiAl, CoSi and NbAs, a cutoff of 600 eV, 5 Å more vacuum or denser k-points in the self-consistent run moved r²SCAN's conductance by at most 1.3%, its excess energy by 0.2% and its work function by 0.09 eV (2%). Two other settings matter more. ", "lab_check": "The conductance hasn't been checked against measurements. The work functions missed our check, on 24 clean faces of ten elements, in films of 1.5 nm or more, against Derry, Kern and Worth's recommended values (as arXiv:1902.07811 quotes them). On average r²SCAN's were 0.28 eV (5.9%) off, PBEsol's 0.20 eV (4.2%) and RPBE's 0.41 eV (8.7%), mostly too low, where our mark was 5%. Their changes between faces were 38 to 43% off, against a mark of 35%, though about 89% had the right sign.", "doubts": ["Some of these results are doubtful; see the notes after them."], "results": {"r²SCAN": {"ballistic_conductance_along": {"[0001]": {"in_quanta_of_2e2_over_h": 0.091, "per_area_of_the_cross_section_per_fOhm_m2": 0.027, "the_bulk's_per_fOhm_m2": 0.686, "over_the_bulk's": 0.0394, "quanta_with_the_chemical_potential_shifted_by_eV": {"-0.2": 0.975, "-0.1": 0.562, "+0.1": 0.757, "+0.2": 1.68}, "conductivity_over_the_bulk's_if_all_states_had_one_lifetime": 0.0127}}, "gap_eV": 0.14, "density_of_states_at_the_chemical_potential_per_eV_and_atom_of_the_conductor": 0.11, "the_bulk's_density_of_states": 0.801, "work_function_eV": 3.21, "excess_energy_eV_per_atom": 1.661, "excess_energy_per_nominal_surface_J_m2": 2.22, "moments_in_the_atoms'_spheres_muB": {"least": -1.26, "most": 1.6, "sum": 1.62}}, "PBEsol": {"lengths_scaled_by": 0.9885, "ballistic_conductance_along": {"[0001]": {"in_quanta_of_2e2_over_h": 1.84, "per_area_of_the_cross_section_per_fOhm_m2": 0.557, "the_bulk's_per_fOhm_m2": 0.739, "over_the_bulk's": 0.754, "quanta_with_the_chemical_potential_shifted_by_eV": {"-0.2": 1.5, "-0.1": 1.64, "+0.1": 2.56, "+0.2": 2.0}, "percent_in_the_up_spin": 53, "conductivity_over_the_bulk's_if_all_states_had_one_lifetime": 0.466}}, "density_of_states_at_the_chemical_potential_per_eV_and_atom_of_the_conductor": 1.49, "the_bulk's_density_of_states": 0.924, "work_function_eV": 3.35, "excess_energy_eV_per_atom": 1.737, "excess_energy_per_nominal_surface_J_m2": 2.37, "moments_in_the_atoms'_spheres_muB": {"least": -0.42, "most": 1.34, "sum": 1.5}}, "RPBE": {"lengths_scaled_by": 1.0106, "ballistic_conductance_along": {"[0001]": {"in_quanta_of_2e2_over_h": 0.655, "per_area_of_the_cross_section_per_fOhm_m2": 0.19, "the_bulk's_per_fOhm_m2": 0.69, "over_the_bulk's": 0.276, "quanta_with_the_chemical_potential_shifted_by_eV": {"-0.2": 1.16, "-0.1": 0.993, "+0.1": 1.4, "+0.2": 1.07}, "percent_in_the_up_spin": 33, "conductivity_over_the_bulk's_if_all_states_had_one_lifetime": 0.109}}, "gap_eV": 0.04, "density_of_states_at_the_chemical_potential_per_eV_and_atom_of_the_conductor": 0.778, "the_bulk's_density_of_states": 0.956, "work_function_eV": 3.12, "excess_energy_eV_per_atom": 1.505, "excess_energy_per_nominal_surface_J_m2": 1.97, "moments_in_the_atoms'_spheres_muB": {"least": -0.94, "most": 1.41, "sum": 1.57}}}, "agreement_on_the_conductance_per_area": {"[0001]": {"range_across_methods_as_percent_of_their_mean": 205, "it_is": "below the bulk's in every method"}}, "inside_the_wire": {"about": "In r²SCAN.", "a_bond_joins_atoms_of_the_ideal_cut_within_A": 3.45, "percent_of_the_bulk's_bonds_lost": 48, "mean_change_in_a_bond's_length_percent": -3.2, "widest_distance_across_between_nuclei_A": 4.4, "percent_of_atoms_that_lost_a_bond": 100}, "structure_in_r²SCAN": {"repeat_A": [[4.6383, 0.0, 0.0]], "currents'_directions": {"[0001]": [1.0, 0.0, 0.0]}, "atoms_A": [["Ti", 3.717, 4.223, 8.04], ["Ti", 1.159, 2.709, 7.826], ["Ti", 1.394, 5.603, 7.658], ["Ti", 3.333, 5.741, 5.736], ["Ti", 3.194, 2.821, 5.919], ["Ti", 0.841, 4.267, 5.609], ["Ti", 1.471, 4.084, 9.864]], "their_moments_muB": [0.69, 0.66, -0.69, -1.26, 1.33, -0.7, 1.6]}, "notes_on_the_results": {"doubts": ["An atom moved by 0.6 Å from the ideal cut, so this has partly rebuilt itself, and may no longer have the named faces or the crystal's packing.", "A start with moments didn't settle or gave no result, so a lower magnetic state may be missed.", "It has moments in r²SCAN, unlike the bulk in these runs. r²SCAN tends to overestimate a metal's moments, so they may be too large or spurious.", "In r²SCAN and RPBE it has a gap, so only thermal carriers conduct, and their number is very unsure, as these functionals usually underestimate gaps. The work function is then counted from within that gap.", "In r²SCAN a start from larger moments didn't settle or gave no result."]}, "run_times": ["r²SCAN relaxation of a bulk crystal, in VASP, 2 runs (2 atoms): 20 to 37 s each on 16 vCPUs (Intel Xeon).", "r²SCAN bands of a bulk crystal, in VASP (2 atoms): 178 s on 16 vCPUs (AMD EPYC).", "PBEsol relaxation of a bulk crystal, in VASP, 2 runs (2 atoms): 11 to 24 s each on 16 vCPUs (AMD EPYC, Intel Xeon).", "PBEsol bands of a bulk crystal, in VASP (2 atoms): 70 s on 16 vCPUs (AMD EPYC).", "RPBE relaxation of a bulk crystal, in VASP, 2 runs (2 atoms): 8 to 22 s each on 16 vCPUs (AMD EPYC, Intel Xeon).", "RPBE bands of a bulk crystal, in VASP (2 atoms): 111 s on 16 vCPUs (Intel Xeon).", "PBEsol relaxation of a wire, in VASP, 2 runs (7 atoms): 111 to 217 s each on 16 vCPUs (AMD EPYC).", "r²SCAN relaxation of a wire, in VASP, 2 runs (7 atoms): 546 to 1,120 s each on 16 vCPUs (AMD EPYC).", "r²SCAN single point of a wire, in VASP, 5 runs (7 atoms): 368 to 3,701 s each on 16 vCPUs (AMD EPYC, Intel Xeon).", "r²SCAN relaxation of a wire, in VASP, which ended unfinished, 3 runs (7 atoms): 1,193 to 1,472 s each on 16 vCPUs (AMD EPYC, Intel Xeon).", "r²SCAN bands of a wire, in VASP (7 atoms): 1,223 s on 16 vCPUs (AMD EPYC).", "single point or bands in VASP, with no result: 6,119 s on 16 vCPUs (AMD EPYC).", "r²SCAN single point of a bulk crystal, in VASP (2 atoms): 28 s on 16 vCPUs (Intel Xeon).", "PBEsol bands of a wire, in VASP (7 atoms): 619 s on 16 vCPUs (Intel Xeon).", "PBEsol single point of a wire, in VASP (7 atoms): 216 s on 16 vCPUs (Intel Xeon).", "PBEsol single point of a bulk crystal, in VASP (2 atoms): 15 s on 16 vCPUs (AMD EPYC).", "RPBE bands of a wire, in VASP (7 atoms): 908 s on 16 vCPUs (Intel Xeon).", "RPBE single point of a wire, in VASP (7 atoms): 158 s on 16 vCPUs (AMD EPYC).", "RPBE single point of a bulk crystal, in VASP (2 atoms): 11 s on 16 vCPUs (AMD EPYC)."]}